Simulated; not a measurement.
{"formula": "SnSO4", "space_group": "P2_1/c", "property": "orbital make-up of the electronic states", "method": {"name": "r²SCAN, with Löwdin's projections of the states", "program": "our DFT code", "known_error": "In our tests on 61 crystals, our DFT code and VASP agreed within 0.05 eV on a centre and 1 point on a share nine times in ten, but another choice of orbitals often changes a share by 10 to 60% of itself, and typically moves a centre by 0.1 eV, or by 0.3 for an early metal's d and 0.7 for a metal's p."}, "notes": ["Our DFT code projects the states on free atoms' orbitals, made orthogonal by Löwdin's method, and our own script averages over energy, so counts and shares are approximate.", "A shell's centre is the mean energy of the middle 80% of its filled states, over all its element's atoms, and its marks are the means around their 10% and 90% points. Its count includes its share of the bonds, so a formally empty shell has one too.", "What a shell has below the lowest energy that is counted, as in the 2s bands of N, O and F, is left out, so its count can be short.", "Energies are from the valence-band top, and states are counted down to −12 eV, or −17 for Sn 5s. A shell may have gaps between its marks, so its centre is a mean and needn't be a level. Weight in a distant band can pull a mark far out, and the centre too.", "The shares of the highest filled and the lowest empty state are means over any states that are degenerate with them. Those within 0.3 eV can differ, since a flatter band nearby can outweigh that state.", "The rest of the states lies in shells that aren't named, such as most elements' outer s, or in no orbital, as between the atoms.", "These states are calculated without spin–orbit coupling, which would split Sn 5p.", "The remaining notes are on the crystal's structure and ground state.", "A crystal with this formula and space group has been made, but this one began from another, predicted structure, and needn't have the same arrangement of atoms.", "The gap in r²SCAN is typically 20 to 30% too narrow, by our tests."], "structure": {"cell": {"a": 5.233, "b": 7.53, "c": 9.234, "beta": 92.73}, "sites": [["Sn", "4e", 0.2161, 0.2516, 0.1914], ["S", "4e", 0.255, 0.6875, 0.5935], ["O", "4e", 0.0397, 0.6932, 0.1312], ["O", "4e", 0.2179, 0.6281, 0.4433], ["O", "4e", 0.2588, 0.5366, 0.6992], ["O", "4e", 0.5005, 0.2151, 0.3854]], "relaxed_in": "r²SCAN", "starting_structure": "a calculated one from the Alexandria database"}, "values": {"filled_shells": {"Sn 5s": {"electrons_per_atom": 1.8, "centre_eV": -2.8, "lower_mark_eV": -8.7, "upper_mark_eV": -0.2}, "Sn 5p": {"electrons_per_atom": 0.9, "centre_eV": -3.69, "lower_mark_eV": -8.8, "upper_mark_eV": -0.2}, "S 3p": {"electrons_per_atom": 1.2, "centre_eV": -6.65, "lower_mark_eV": -8.0, "upper_mark_eV": -4.3}, "O 2p": {"electrons_per_atom": 4.9, "centre_eV": -3.47, "lower_mark_eV": -7.6, "upper_mark_eV": -1.0}}, "shares_within_0.3_eV_of_the_valence_band_top_percent": {"O 2p": 46, "Sn 5s": 40, "Sn 5p": 11, "S 3p": 1, "the rest": 2}, "shares_within_0.3_eV_of_the_conduction_band_bottom_percent": {"Sn 5p": 78, "O 2p": 6, "S 3p": 2, "the rest": 13}, "shares_of_the_highest_filled_state_percent": {"O 2p": 46, "Sn 5s": 41, "Sn 5p": 11, "the rest": 2}, "shares_of_the_lowest_empty_state_percent": {"Sn 5p": 77, "O 2p": 5, "S 3p": 2, "the rest": 15}}, "ground_state": {"method": "r²SCAN", "program": "our DFT code", "energy_above_hull_meV_per_atom": 45, "magnetic_order": "none"}, "run_times": {"this_property": ["Our DFT code, r²SCAN single point with density of states (24 atoms, 60 k-points, 528-point k-mesh for the density of states): 49 s on 16 vCPUs (AMD EPYC)."]}}